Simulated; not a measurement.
{"formula": "Ni3Pt", "space_group": "Pm-3m", "property": "electric field gradients and quadrupole couplings", "method": {"name": "r²SCAN", "program": "our DFT code", "known_error": "In our tests on 74 crystals, none a known magnet or with a U, 83 quadrupole couplings lay typically 10% from the measured ones, but small ones can be far off, and in four salts with nearly degenerate d orbitals Fe's Mössbauer splittings were mostly 1.6 to 3 times too large."}, "notes": ["The gradients are for atoms at rest. Vzz is the tensor's principal value of largest size. A coupling is the size of eQVzz/h, for the isotope's tabulated quadrupole moment Q (Stone, IAEA, INDC(NDS)-0833, 2021).", "Spin–orbit coupling is left out, which can move the gradients at and beside Pt. In our tests it moved some heavy elements' by next to nothing, and Bi's in Bi₂Se₃ by over half.", "The gradient at Ni is less sure than the known error says. In our repeats of gradients over 0.3 × 10²¹ V/m² that passed our other checks, our DFT code's and VASP's sizes differed by over a quarter at 17 of 48 sites of Ni and 12 of 44 of Ir, against 4% of all others.", "The gradients are those of the magnetic state, whose order, uneven filling of the orbitals or slight distortion can give a site a gradient or an asymmetry that the structure's symmetry forbids. Where it makes a site's atoms differ, the largest is given. An NQR line leaves out the hyperfine field of that order, which would split it.", "The remaining notes are on the crystal's structure and ground state.", "r²SCAN can give a metal moments that are too large, or that the real one lacks, and can choose the wrong order."], "values": {"sites": {"Ni": {"Vzz_1e21_V_per_m2": 0.81, "asymmetry": 0.0, "Vzz_axis": "along ⟨100⟩", "isotope": "61Ni", "quadrupole_coupling_size_MHz": 3.18, "highest_NQR_line_MHz": 1.59}, "Pt": {"Vzz_1e21_V_per_m2": 0.0}}}, "structure": {"cell": {"a": 3.623}, "sites": [["Ni", "3c", 0, 0.5, 0.5], ["Pt", "1a", 0, 0, 0]], "relaxed_in": "r²SCAN", "starting_structure": "a calculated one from the Materials Project"}, "ground_state": {"method": "r²SCAN", "program": "our DFT code", "energy_above_hull_meV_per_atom": 0, "magnetic_order": "ferromagnetic"}, "notes_on_the_results": {"notes": ["By Löwdin's projections, Ni's d orbitals hold 8.76 electrons, and dxy + dx²−y² − (dxz + dyz)/2 − dz² is −0.06, with z along the axis of Vzz. These counts move charge from anions to cations, so they compare only between sites with like neighbours, and to about 0.03 electron. A positive imbalance makes Vzz more positive, but uneven p orbitals, which aren't counted, often outweigh it."]}, "run_times": {"this_property": ["Our DFT code, r²SCAN single point with electric field gradients (4 atoms, 21,296 k-points, spin-polarised): 38 s on 16 vCPUs (AMD EPYC).", "Our DFT code, r²SCAN single point with electric field gradients (4 atoms, 8,788 k-points, spin-polarised): 85 s on 4 vCPUs (Intel Xeon).", "Our DFT code, r²SCAN single point (4 atoms, 4,394 k-points, spin-polarised): 48 s on 4 vCPUs (Intel Xeon).", "Together these used 19 vCPU-minutes."]}}